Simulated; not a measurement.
{"formula": "Pd2MnSn", "space_group": "Fm-3m", "property": "relaxed structure and ground state", "method": {"name": "rVV10", "program": "VASP 6.6.1", "in_general": "The crystal is relaxed with density functional theory in VASP, a plane-wave PAW code, using rVV10, a nonlocal van der Waals functional, with spin. DFT starts from a learned potential's guess (PET-MAD or PET-OMat) where that lies near the starting structure, and from the starting structure too where the guess goes far. A few collinear magnetic orders are tried wherever a moment survives, and the relaxation keeps the starting symmetry unless such an order lowers it. All this is at 0 K, for perfectly ordered crystals, without zero-point energy, spin–orbit coupling or a Hubbard U. VASP gives the energies, forces and stresses, and our own optimiser moves the atoms and the cell, with the stress corrected for the finite cutoff.", "caveats": ["This functional's exchange is a GGA's, which makes a magnetic insulator's gap far too narrow, or closes it. In our test rev-vdW-DF2 gave NiCl₂ 1.0 eV, where HSE06 gave 4.2."]}, "notes": ["This functional's exchange is a GGA's, which makes a magnetic insulator's gap far too narrow, or closes it. In our test rev-vdW-DF2 gave NiCl₂ 1.0 eV, where HSE06 gave 4.2."], "values": {"volume_Å3_per_atom": 16.88, "density_g_per_cm3": 9.51, "formation_energy_eV_per_atom": -0.311, "band_gap_eV": 0.0, "magnetic_order": "ferromagnetic", "net_spin_moment_μB_per_formula_unit": 4.13, "largest_atomic_spin_moment_μB": 3.91}, "structure": {"cell": {"a": 6.464}, "sites": [["Pd", "8c", 0.25, 0.25, 0.25], ["Mn", "4a", 0, 0, 0], ["Sn", "4b", 0.5, 0.5, 0.5]], "relaxed_in": "rVV10", "starting_structure": "a measured one from the Crystallography Open Database", "before_relaxation": {"space_group": "Fm-3m", "cell": {"a": 6.383}, "sites": [["Pd", "8c", 0.25, 0.25, 0.25], ["Mn", "4a", 0, 0, 0], ["Sn", "4b", 0.5, 0.5, 0.5]]}}, "measured": ["Measured at an unlisted temperature: a = 6.383 Å (Physica Status Solidi, Sectio A: Applied Research 3, 959, 1970; COD 1538726). The relaxed volume is 3.9% larger."], "notes_on_the_results": {"notes": ["Relaxed Pd₂MnSn: space group Fm-3m, 4 atoms in the primitive cell, 16.88 Å³ per atom, 9.51 g/cm³", "Neighbours: Pd has 4 Sn at 2.80 Å, 4 Mn at 2.80 Å and 6 Pd at 3.23 Å. Mn has 8 Pd at 2.80 Å and 6 Sn at 3.23 Å. Sn has 8 Pd at 2.80 Å and 6 Mn at 3.23 Å.", "Formation energy: −0.311 eV per atom, from fcc Pd (space group Fm-3m, ferromagnetic in rVV10, unlike the real metal), antiferromagnetic γ-Mn (space group I4/mmm, not its usual form) and grey Sn (space group Fd-3m).", "Magnetism: ferromagnetic, with a net moment of 4.13 μB per formula unit (μ₀M = 0.713 T). The moments within atomic spheres, whose radii are about 0.4 of each atom's shortest bond and so grow with it, are Pd 0.09, Mn 3.91, Sn −0.03 μB.", "This is the lowest state found from five collinear starts. On the structure relaxed from parallel spins, rougher runs with fewer k-points give the states these energies in meV per Mn, by the share of Mn–Mn pairs that are opposed: parallel, 0; 2/3 at 4.57 Å and 1/3 at 6.47 Å, +26; 1/4 at 4.57 Å and half at 6.47 Å, +33; half at 4.57 Å and all at 6.47 Å, +36. With each relaxed and with the full k-points, the best other state of short period lies 34 meV per Mn higher. An order that turns over less often, as with two layers up and two down, or unevenly, as with one spin in four, lies closer to parallel spins, at +26 meV per Mn in the rougher runs, but isn't counted as the best other state. The list leaves out further states, from +64 up.", "Band gap (rVV10): none, so it is a metal. The density of states at the Fermi level, averaged over about 0.1 eV, is 0.47 per eV per atom. Its spin polarisation is 14%, in favour of the minority spin."]}, "run_times": {"this_calculation": ["VASP, rVV10 single point, 7 runs (spin-polarised): from 17 s (4 atoms, 4×4×4 k-mesh, light settings) to 5.2 min (8 atoms, 392 k-points) on 16 vCPUs, summing to 12 min.", "VASP, rVV10 single point, 2 runs (16 atoms, 128 k-points, spin-polarised, light settings): 4.0 to 6.2 min each on 32 vCPUs.", "The learned potential PET-OMat, finite-difference Hessian to precondition DFT's relaxation, 3 runs: from 7 s (4 atoms) to 11 s (8 atoms) on 4 vCPUs (AMD EPYC), summing to 29 s.", "VASP, rVV10 relaxation, 3 runs (spin-polarised, 3 steps): from 2.4 min (4 atoms, 7×7×7 k-mesh) to 4.9 min (8 atoms, 196 k-points) on 16 vCPUs, summing to 10 min.", "VASP, rVV10 single point with band energies (4 atoms, 12×12×12 k-mesh, bands at 72 k-points, spin-polarised): 2.6 min on 16 vCPUs (AMD EPYC).", "Together these used 12 vCPU-hours."]}}